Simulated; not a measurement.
{"material": "amorphous SiO₂/largely crystalline HfO₂ with an oxide layer of 50% Ba and 50% Tl", "family": "dipole layers between amorphous silica and largely crystalline hafnia", "design": {"dopant": "Tl", "codopant": "Ba", "share": 50}, "added_cations_1e14_per_cm2": {"Ba": 3.63, "Tl": 3.63}, "method": "Learned potentials made this structure. NEP89 quenched the two films, and PET-MAD relaxed them, and then, with every mass set to 25 u, melted the middle of the stack at 5000 K, held it at 3200 K for 4.5 ps, cooled it to 1400 K in 9 ps and then to 100 K, and relaxed it. r²SCAN at 500 eV (PAW, Γ point, dipole correction) then relaxed it for up to 12 steps, towards 0.12 eV/Å. Atoms tagged 0 stayed where the potentials put them, and those tagged 2 moved as one body. The undoped stacks' and crystalline oxides' values were calculated beforehand in the DFT code, with the same PAW files. A threshold shift is the vacuum step of a blank, which is the same stack with a layer of HfO₂, less this stack's.", "check_against_measurements": "This method missed its check: for six elements, differences between mean shifts were 0.32 V off, where 0.25 was allowed and predicting no change gives 0.44. That supports a large change's direction, and not its size. The other quantities are unchecked. No measured shift was compared for Ba. No measured shift was compared for Tl.", "limits": "There is no silicon channel, gate metal or fixed charge, and the layer was put at the interface by hand. The potentials have no explicit long-range electrostatics. PET-MAD's energies favour large dipoles more than r²SCAN's do, so it probably exaggerates differences between layers. The slab's free faces can set its gap. The melt's height is fixed by an assumed volume for each oxide, which the added thickness mostly repeats.", "note": "This is one small glass. Its step scatters from glass to glass by 0.6 to 1.2 V, depending on the layer, so only the mean of many is a prediction. A state's shares are as the DFT code divides it among the atoms, and another division would give other shares.", "zero_of_the_shifts": "The blank only adds HfO₂ to HfO₂, which should shift nothing, yet its vacuum step lies 0.26 ± 0.05 V from that of the stack with no layer, for an unknown cause. So the zero of these shifts is unsure by about that much, and those from the blank were mostly more negative than the measured ones.", "threshold_shift_of_all_cells_V": {"mean": -1.198, "standard_error": 0.087, "cells": 123, "mean_from_the_stack_with_no_layer": -0.944}, "r2SCAN": {"vacuum_step_hafnia_less_silica_eV": -0.837, "slab_gap_eV": 3.548, "highest_filled_state_shares": {"Si": 0.01, "O": 0.7, "Hf": 0.03, "Tl": 0.26, "Ba": 0.01}, "lowest_empty_state_shares": {"Si": 0.01, "O": 0.35, "Hf": 0.08, "Tl": 0.47, "Ba": 0.08}, "threshold_shift_V": -0.637, "largest_force_left_eV_per_angstrom": 0.098, "dopants": {"Ba": {"effective_coordination_number": 5.28, "oxygen_bond_angstrom": 2.663, "share_of_its_oxygens_on_Si": 0.26, "share_of_its_oxygens_on_Hf": 0.79}, "Tl": {"effective_coordination_number": 2.8, "oxygen_bond_angstrom": 2.494, "share_of_its_oxygens_on_Si": 0.38, "share_of_its_oxygens_on_Hf": 0.75}}, "Si_O_Si_bridges": 45, "oxygens_on_one_Si": 6, "O_O_bonds": 0}, "structure_from_the_learned_potentials": {"cell_angstrom": [10.5, 10.5, 29.0], "elements": "Si Si O O O O O Si O O Si O O O Si O O O Si O O Si Si O O O O Si O O O O Si O Si O Si O Si O O O O O Si O Si Si Si O O Si Si O O O O O O Si O O O O O Si O Si Si O Si O O O O Hf O Hf Hf Hf O O O O O O Hf Hf Hf O O O Hf Hf Hf O O O O O Hf O O O O Hf Hf O O Hf O Hf O O O Hf Hf O O O Hf Hf O O Hf O Hf Hf O Hf O Hf O O O O O O O O O O O O O Tl Ba Ba Tl Tl O O O Ba Ba O Tl O", "tags": "00011101010000001100100100011011000111101101111110000000010110110001011022212212211211211212211211212222111122221212121212111122212211111111222211111111111111", "positions_angstrom": [[7.484, 8.54, 5.986], [7.099, 0.85, 5.974], [1.597, 6.34, 5.643], [5.085, 10.391, 11.391], [5.176, 5.792, 14.299], [7.881, 0.1, 11.336], [4.735, 9.194, 8.652], [1.041, 9.329, 12.474], [6.748, 2.186, 5.108], [0.001, 9.854, 11.342], [2.865, 2.581, 6.111], [6.34, 3.605, 7.218], [8.898, 7.745, 6.032], [1.711, 3.65, 5.674], [1.023, 4.974, 6.285], [5.766, 0.5, 6.874], [5.357, 4.539, 11.985], [9.026, 3.85, 13.59], [5.43, 6.338, 5.749], [4.28, 2.982, 5.47], [6.316, 2.301, 11.072], [6.027, 9.98, 8.124], [9.657, 0.68, 7.804], [0.888, 2.718, 13.673], [5.428, 6.012, 7.364], [2.886, 7.628, 7.6], [1.308, 4.886, 7.887], [4.295, 5.021, 13.156], [1.411, 6.263, 10.221], [9.919, 5.189, 6.093], [6.541, 0.457, 9.256], [10.013, 2.801, 11.316], [6.574, 5.019, 8.001], [10.076, 2.051, 8.599], [5.82, 3.424, 5.677], [1.624, 3.071, 9.883], [6.454, 0.69, 10.832], [3.663, 3.864, 14.08], [1.599, 6.21, 11.852], [6.456, 7.503, 5.319], [3.259, 1.068, 10.003], [9.962, 4.609, 9.509], [7.07, 8.876, 7.534], [0.664, 9.766, 13.941], [5.604, 3.72, 10.621], [6.478, 4.682, 9.6], [10.381, 3.556, 12.75], [3.479, 10.268, 10.928], [9.078, 9.627, 10.559], [3.097, 2.569, 7.71], [2.08, 8.963, 5.514], [1.762, 10.338, 6.344], [2.645, 7.499, 5.995], [8.332, 1.097, 6.994], [2.472, 10.2, 7.788], [7.482, 9.965, 5.174], [10.321, 6.966, 8.044], [2.868, 8.959, 10.117], [4.007, 6.961, 5.306], [0.496, 5.766, 8.986], [2.535, 10.143, 12.241], [2.395, 1.121, 5.59], [9.357, 10.133, 9.008], [4.217, 3.458, 9.86], [0.201, 0.15, 6.674], [9.241, 6.435, 6.922], [7.943, 5.784, 7.614], [10.5, 3.081, 9.793], [3.154, 8.936, 8.522], [1.264, 7.7, 12.403], [3.021, 2.524, 9.32], [5.884, 4.93, 5.021], [5.557, 4.221, 21.962], [5.559, 7.722, 21.956], [8.084, 0.728, 22.156], [10.474, 7.699, 19.832], [8.081, 7.726, 22.153], [4.3, 0.721, 23.539], [5.357, 0.783, 19.827], [9.55, 4.224, 23.551], [2.83, 7.718, 22.146], [3.688, 7.939, 18.376], [4.046, 0.772, 18.217], [0.31, 0.734, 21.958], [4.13, 5.901, 19.851], [1.374, 6.037, 20.304], [4.302, 4.22, 23.545], [4.842, 4.228, 15.961], [2.7, 9.778, 18.56], [5.59, 2.474, 23.919], [1.091, 7.446, 18.14], [0.306, 4.222, 21.968], [9.55, 7.725, 23.54], [7.812, 6.124, 18.448], [10.434, 4.438, 19.694], [3.151, 2.467, 23.974], [1.347, 9.422, 20.152], [9.232, 4.636, 18.057], [0.342, 9.476, 23.902], [0.606, 5.078, 12.488], [1.718, 9.472, 22.435], [0.308, 7.72, 21.958], [2.834, 0.725, 22.149], [3.151, 9.47, 23.96], [8.981, 7.793, 18.119], [10.394, 0.629, 19.769], [5.287, 4.144, 19.918], [6.314, 3.089, 15.404], [8.4, 5.98, 23.973], [9.554, 0.726, 23.543], [5.561, 0.732, 21.96], [1.714, 2.472, 22.448], [2.171, 9.848, 16.68], [5.59, 9.473, 23.907], [6.621, 5.401, 17.005], [6.966, 5.974, 22.445], [3.016, 2.541, 18.298], [8.082, 4.225, 22.165], [4.902, 3.626, 18.013], [3.152, 5.974, 23.971], [5.127, 7.816, 19.866], [6.969, 9.476, 22.443], [1.654, 4.175, 18.509], [9.293, 6.087, 20.116], [7.857, 9.439, 18.786], [6.609, 2.542, 20.234], [4.299, 7.719, 23.535], [1.714, 5.969, 22.447], [8.403, 9.475, 23.971], [2.61, 6.164, 18.492], [0.341, 5.976, 23.919], [6.966, 2.476, 22.45], [4.161, 9.604, 20.152], [9.882, 2.538, 19.951], [6.631, 9.487, 20.402], [1.578, 1.164, 18.842], [6.672, 5.797, 20.146], [6.475, 7.879, 18.39], [9.351, 0.237, 18.046], [3.944, 2.578, 20.168], [8.402, 2.474, 23.979], [5.59, 5.973, 23.911], [0.342, 2.471, 23.922], [2.831, 4.221, 22.162], [3.329, 5.698, 16.671], [4.812, 7.844, 16.055], [7.753, 2.553, 17.525], [2.636, 1.018, 14.594], [6.541, 7.394, 11.257], [7.723, 5.751, 14.577], [6.628, 0.44, 18.303], [3.116, 2.878, 16.347], [3.125, 5.873, 12.351], [10.463, 8.981, 16.178], [1.299, 4.507, 15.464], [8.576, 8.132, 10.64], [7.806, 1.807, 13.944], [9.287, 9.393, 20.24]]}, "structure_after_r2SCAN": {"cell_angstrom": [10.5, 10.5, 29.0], "elements": "Si Si O O O O O Si O O Si O O O Si O O O Si O O Si Si O O O O Si O O O O Si O Si O Si O Si O O O O O Si O Si Si Si O O Si Si O O O O O O Si O O O O O Si O Si Si O Si O O O O Hf O Hf Hf Hf O O O O O O Hf Hf Hf O O O Hf Hf Hf O O O O O Hf O O O O Hf Hf O O Hf O Hf O O O Hf Hf O O O Hf Hf O O Hf O Hf Hf O Hf O Hf O O O O O O O O O O O O O Tl Ba Ba Tl Tl O O O Ba Ba O Tl O", "tags": "00011101010000001100100100011011000111101101111110000000010110110001011022212212211211211212211211212222111122221212121212111122212211111111222211111111111111", "positions_angstrom": [[7.484, 8.54, 5.986], [7.099, 0.85, 5.974], [1.597, 6.34, 5.643], [5.088, 10.41, 11.381], [4.954, 6.129, 14.14], [7.89, 0.174, 11.312], [4.735, 9.194, 8.652], [1.012, 9.45, 12.422], [6.748, 2.186, 5.108], [0.016, 9.94, 11.238], [2.865, 2.581, 6.111], [6.34, 3.605, 7.218], [8.898, 7.745, 6.032], [1.711, 3.65, 5.674], [1.023, 4.974, 6.285], [5.766, 0.5, 6.874], [5.297, 4.606, 11.973], [8.726, 4.169, 13.303], [5.43, 6.338, 5.749], [4.28, 2.982, 5.47], [6.246, 2.341, 11.039], [6.027, 9.98, 8.124], [9.657, 0.68, 7.804], [0.528, 2.996, 13.801], [5.428, 6.012, 7.364], [2.886, 7.628, 7.6], [1.308, 4.886, 7.887], [4.173, 5.233, 13.024], [1.345, 6.385, 10.158], [9.919, 5.189, 6.093], [6.527, 0.465, 9.252], [9.971, 2.851, 11.31], [6.574, 5.019, 8.001], [10.076, 2.051, 8.599], [5.82, 3.424, 5.677], [1.604, 3.075, 9.889], [6.444, 0.725, 10.825], [3.462, 4.147, 13.963], [1.51, 6.346, 11.777], [6.456, 7.503, 5.319], [3.288, 1.106, 9.993], [9.948, 4.616, 9.488], [7.07, 8.876, 7.534], [0.576, 9.965, 13.837], [5.555, 3.776, 10.616], [6.464, 4.702, 9.596], [10.157, 3.758, 12.69], [3.483, 10.304, 10.923], [9.062, 9.68, 10.542], [3.097, 2.569, 7.71], [2.08, 8.963, 5.514], [1.762, 10.338, 6.344], [2.645, 7.499, 5.995], [8.332, 1.097, 6.994], [2.472, 10.2, 7.788], [7.482, 9.965, 5.174], [10.321, 6.966, 8.044], [2.869, 8.992, 10.115], [4.007, 6.961, 5.306], [0.475, 5.77, 8.968], [2.52, 10.226, 12.22], [2.395, 1.121, 5.59], [9.32, 10.125, 8.974], [4.169, 3.534, 9.851], [0.201, 0.15, 6.674], [9.241, 6.435, 6.922], [7.943, 5.784, 7.614], [10.481, 3.088, 9.793], [3.154, 8.936, 8.522], [1.183, 7.813, 12.391], [3.007, 2.555, 9.318], [5.884, 4.93, 5.021], [5.134, 4.816, 21.782], [5.137, 8.317, 21.775], [7.662, 1.323, 21.976], [10.079, 8.298, 19.652], [7.659, 8.321, 21.973], [3.878, 1.316, 23.359], [4.962, 1.355, 19.648], [9.128, 4.819, 23.371], [2.408, 8.313, 21.966], [3.346, 8.505, 18.166], [3.65, 1.331, 18.063], [-0.113, 1.329, 21.778], [3.728, 6.475, 19.661], [0.976, 6.635, 20.106], [3.879, 4.814, 23.365], [4.481, 4.692, 15.858], [2.311, 10.323, 18.4], [5.168, 3.068, 23.739], [0.749, 8.078, 17.973], [-0.117, 4.816, 21.788], [9.128, 8.32, 23.36], [7.438, 6.725, 18.296], [10.058, 5.044, 19.501], [2.728, 3.062, 23.794], [0.938, 10.003, 19.988], [8.916, 5.277, 17.835], [-0.081, 10.071, 23.722], [0.519, 5.209, 12.401], [1.296, 10.067, 22.255], [-0.114, 8.315, 21.777], [2.412, 1.319, 21.969], [2.729, 10.064, 23.78], [8.624, 8.387, 17.953], [10.0, 1.213, 19.606], [4.895, 4.727, 19.746], [6.056, 3.652, 15.318], [7.978, 6.574, 23.793], [9.131, 1.32, 23.363], [5.138, 1.326, 21.78], [1.292, 3.066, 22.268], [1.793, 10.437, 16.528], [5.167, 10.067, 23.727], [6.222, 5.93, 16.924], [6.544, 6.569, 22.264], [2.614, 3.09, 18.171], [7.659, 4.82, 21.985], [4.52, 4.124, 17.868], [2.729, 6.569, 23.791], [4.75, 8.39, 19.681], [6.546, 10.071, 22.263], [1.282, 4.763, 18.324], [8.889, 6.673, 19.94], [7.471, 10.031, 18.609], [6.213, 3.127, 20.065], [3.876, 8.314, 23.354], [1.291, 6.564, 22.267], [7.98, 10.07, 23.791], [2.237, 6.752, 18.306], [-0.082, 6.571, 23.739], [6.544, 3.07, 22.27], [3.763, 10.163, 19.98], [9.502, 3.141, 19.729], [6.228, 10.072, 20.215], [1.187, 1.725, 18.693], [6.266, 6.394, 19.978], [6.117, 8.456, 18.212], [8.978, 0.826, 17.877], [3.533, 3.177, 20.022], [7.98, 3.069, 23.798], [5.167, 6.568, 23.731], [-0.08, 3.066, 23.742], [2.408, 4.815, 21.982], [2.985, 6.236, 16.481], [4.447, 8.274, 15.842], [7.459, 3.123, 17.462], [2.438, 1.431, 14.484], [6.487, 7.457, 11.127], [7.419, 6.016, 14.581], [6.241, 1.028, 18.132], [2.731, 3.4, 16.218], [3.066, 6.034, 12.125], [10.08, 9.56, 16.024], [0.906, 4.968, 15.393], [8.562, 8.188, 10.656], [7.33, 2.311, 13.803], [8.878, 9.988, 20.076]]}, "run_times": ["melt and quench of 2 cells with the learned potential PET-MAD, 64 runs (158 atoms): 1,939 to 5,186 s each on 4 vCPUs (AMD EPYC, Intel Xeon).", "r²SCAN relaxation, 123 runs (158 atoms): 122 to 1,612 s each on 16 vCPUs (AMD EPYC, Intel Xeon).", "HSE06 single point, 4 runs (158 atoms): 371 to 1,193 s each on 16 vCPUs (AMD EPYC, Intel Xeon)."]}